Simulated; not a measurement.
{"formula": "IrPTe", "space_group": "Pbca", "property": "Seebeck coefficient against doping and temperature", "of": {"carriers": "holes"}, "method": {"name": "Boltzmann equation at a constant relaxation time, on HSE06's bands with spin–orbit coupling, as our own script fitted them to its levels and r²SCAN's", "program": "The DFT code and BoltzTraP2 26.3.1", "known_error": "In our only tests with gaps over 1 eV in r²SCAN, on three oxides and TiCoSb, whose gaps reach 2.2 eV, it fell short of all 14 measured coefficients, typically by a third. Our checks add no k-points between the lines that a note describes, so a value can occasionally be off by several times what they show, above all where many bands cross near an edge, as in a supercell."}, "notes": ["Each mass is that of one parabolic band with as many holes and the same conductivity or Seebeck coefficient.", "The values without an axis are for grains of all orientations side by side.", "While one sign of carrier conducts, the coefficient depends on how the relaxation time changes with energy, and not on its length. The second set of values has scattering in proportion to the density of states, which in doped crystals missed measurements by more, nearly always falling short, and sometimes had the wrong sign.", "The highest power factor is sought among the dopings of 10¹⁷ to 10²¹ per cm³ that give the coefficient the carriers' own sign, and leave the Fermi level within 0.5 eV of the gap.", "Doping only moves the Fermi level in the static crystal's bands, which is crude at 10²¹ per cm³. Phonon drag and polarons are left out, and whether the crystal can be so doped or so heated isn't calculated.", "The remaining notes are on the crystal's structure and ground state.", "A real form can lie above another if it is made at high pressure or temperature. DFT can also misrank two forms, as r²SCAN puts rutile above anatase, and hcp Co above bcc."], "caution": "The crystal's structure or ground state is in some doubt; see the notes after the results.", "values": {"net_doping_per_cm3": [1e+18, 1e+19, 1e+20, 1e+21], "seebeck_coefficient_microvolt_per_K": {"300 K": [578, 381, 191, 51], "600 K": [661, 463, 267, 90], "900 K": [703, 506, 308, 120]}, "seebeck_coefficient_with_scattering_by_density_of_states_microvolt_per_K": {"300 K": [528, 332, 149, 32], "600 K": [617, 419, 225, 58], "900 K": [661, 464, 267, 81]}, "seebeck_coefficient_by_axis_microvolt_per_K": {"a": {"300 K": [579, 381, 191, 36], "600 K": [651, 453, 256, 70], "900 K": [688, 490, 292, 100]}, "b": {"300 K": [558, 361, 171, 44], "600 K": [640, 442, 247, 83], "900 K": [689, 492, 295, 117]}, "c": {"300 K": [602, 404, 214, 65], "600 K": [687, 488, 292, 106], "900 K": [724, 526, 328, 133]}}, "conductivity_over_relaxation_time_1e18_per_ohm_m_s": {"300 K": [0.046, 0.45, 4.4, 35], "600 K": [0.039, 0.39, 3.8, 32], "900 K": [0.034, 0.34, 3.3, 28]}, "conductivity_over_relaxation_time_by_axis_1e18_per_ohm_m_s": {"a": {"300 K": [0.044, 0.43, 4.2, 30], "600 K": [0.036, 0.36, 3.5, 26], "900 K": [0.029, 0.29, 2.8, 22]}, "b": {"300 K": [0.052, 0.51, 4.7, 27], "600 K": [0.037, 0.37, 3.5, 25], "900 K": [0.029, 0.29, 2.8, 22]}, "c": {"300 K": [0.041, 0.41, 4.3, 47], "600 K": [0.044, 0.44, 4.4, 44], "900 K": [0.042, 0.42, 4.2, 39]}}, "undoped_seebeck_coefficient_microvolt_per_K": {"900 K": -120}, "undoped_seebeck_coefficient_with_scattering_by_density_of_states_microvolt_per_K": {"900 K": -550}, "undoped_seebeck_coefficient_by_axis_microvolt_per_K": {"a": {"900 K": 90}, "b": {"900 K": 15}, "c": {"900 K": -283}}, "undoped_conductivity_over_relaxation_time_1e18_per_ohm_m_s": {"900 K": 0.00092}, "undoped_conductivity_over_relaxation_time_by_axis_1e18_per_ohm_m_s": {"a": {"900 K": 0.00065}, "b": {"900 K": 0.00069}, "c": {"900 K": 0.0014}}, "undoped_carriers_of_each_sign_per_cm3": {"900 K": 1.2e+16}, "fermi_level_below_the_valence_band_top_eV": {"300 K": [-0.11, -0.05, 0.02, 0.17], "600 K": [-0.28, -0.16, -0.03, 0.15], "900 K": [-0.47, -0.29, -0.1, 0.13]}, "conductivity_mass_in_electron_masses": {"300 K": [0.62, 0.62, 0.64, 0.81], "600 K": [0.72, 0.72, 0.74, 0.89], "900 K": [0.84, 0.84, 0.86, 1.0]}, "seebeck_mass_in_electron_masses": {"300 K": [1.9, 1.9, 1.9, 1.7], "600 K": [1.8, 1.8, 1.8, 1.6], "900 K": [1.7, 1.7, 1.7, 1.5]}, "highest_power_factor_over_relaxation_time_1e10_W_per_m_K2_s": {"300 K": 17, "600 K": 35, "900 K": 46}, "doping_at_that_power_factor_per_cm3": {"300 K": 2e+20, "600 K": 4e+20, "900 K": 5e+20}, "seebeck_coefficient_at_that_power_factor_microvolt_per_K": {"300 K": 152, "600 K": 165, "900 K": 178}, "gap_of_these_bands_eV": 1.54}, "structure": {"cell": {"a": 6.069, "b": 6.089, "c": 12.305}, "sites": [["Ir", "8c", 0.0209, 0.174, 0.1418], ["P", "8c", 0.123, 0.5455, 0.1898], ["Te", "8c", 0.1197, 0.2112, 0.9271]], "relaxed_in": "r²SCAN", "starting_structure": "a calculated one from the Materials Project"}, "ground_state": {"method": "r²SCAN", "program": "dft", "energy_above_hull_meV_per_atom": 36, "magnetic_order": "none"}, "notes_on_the_results": {"notes": ["The bands are r²SCAN's, corrected by a fit to HSE06's own levels at 35 k-points. Near the edges the fit misses a point that is left out of it by about 4 meV, on average.", "The bands have a gap of 1.54 eV, against a gap of 1.06 eV in r²SCAN with spin–orbit coupling.", "The sums count the calculated bands' states within 1.2 eV of the band edges, with BoltzTraP2's limit on the Fermi function's argument (fd._FD_XMAX) set to 60. For the second set, our script finds the mean squared velocity at each energy in bins of 0.005 meV, on up to eight randomly shifted k-meshes.", "BoltzTraP2 interpolated the bands from 1,179 k-points that symmetry leaves distinct, and misses further points near the edges by about 1 meV. The crystal's lattice planes lie up to 12.3 Å apart, so each k-point near a band edge was put on a line of 16 across the zone, at right angles to those planes. As a check, the sums were repeated with lines of half as many, and with a Fourier series that is smoother from one line to the next, each time with other random shifts. That changes the given tables of Seebeck coefficients and conductivities by 3% or less, with a coefficient's size taken as at least 86 μV/K and at most 500.", "The undoped values hang on the gap, and the coefficient above all on the assumption that electrons and holes have the same relaxation time. At 900 K they hold only for a perfect crystal, since a real one's defects can outnumber so few carriers. At 300 and 600 K so few carriers cross the gap that they aren't given.", "The remaining notes are on the crystal's structure and ground state.", "Another structure of this formula, one built by analogy with a form of IrAsTe, in space group P2_13, lies 28 meV per atom below the crystal.", "Without spin–orbit coupling, a narrow gap in r²SCAN of a compound of Sb, Te, Hg or Tl can be too wide as well as too narrow."]}, "run_times": {"this_property": ["r²SCAN+SOC single point with band energies, 11 runs (24 atoms, 24 k-points): from 21 s (bands at 5 k-points) to 96 s (bands at 38 k-points) on 16 vCPUs, summing to 10 min.", "Gaussian-process model of a hybrid's correction to the bands, 3 runs: 1 to 2 s each on 4 vCPUs (Intel Xeon), summing to 5 s.", "HSE06+SOC single point with band energies, 5 runs (24 atoms, 8 k-points, bands at 6 k-points, light settings): 2.0 to 3.1 min each on 32 vCPUs, summing to 12 min.", "r²SCAN+SOC single point with band energies, 17 runs (24 atoms, 24 k-points, bands at 51 k-points): 64 s to 2.8 min each on 16 vCPUs (Intel Xeon), summing to 28 min.", "BoltzTraP2, band interpolation and Boltzmann transport, 3 runs (24 atoms, 17 bands): from 9 s (615 irreducible k-points) to 16 s (1,179 irreducible k-points) on 4 vCPUs (AMD EPYC), summing to 40 s.", "Together these used 17 vCPU-hours."]}}